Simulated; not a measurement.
{"formula": "K(NH3)2S", "space_group": "C2/c", "property": "plasma frequency and Fermi velocity", "method": {"name": "r²SCAN+rVV10", "program": "The DFT code and BoltzTraP2 26.3.1", "known_error": "In our tests on 28 metals, its plasma frequencies missed the measured ones by 13% in the median and were mostly too high, most of all in the magnets Fe and FeSn, at 1.7 and 2.6 times the measured."}, "caution": "Some of these results are doubtful; see the notes after them.", "values": {"plasma_frequency_eV": null, "rms_fermi_velocity_1e5_m_per_s": null, "resistivity_times_mean_free_path_1e-16_ohm_m2": null}, "structure": {"cell": {"a": 6.12, "b": 18.551, "c": 4.947, "beta": 126.36}, "sites": [["K", "4e", 0, 0.0798, 0.25], ["N", "8f", 0.2124, 0.3215, 0.1791], ["H", "8f", 0.0565, 0.2862, 0.0908], ["H", "8f", 0.123, 0.3706, 0.0761], ["H", "8f", 0.2028, 0.1916, 0.9392], ["S", "4e", 0, 0.5153, 0.25]], "relaxed_in": "r²SCAN+rVV10", "starting_structure": "a calculated one from the Alexandria database"}, "ground_state": {"method": "r²SCAN+rVV10", "program": "dft", "energy_above_hull_meV_per_atom": 53, "magnetic_order": "none"}, "notes_on_the_results": {"notes": ["The sums over the Fermi surface are at 300 K, without spin–orbit coupling. The plasma frequency is Drude's, unscreened. All electrons are taken to have one mean free path λ, which isn't calculated. Correlations that make electrons heavier are left out. The figures below failed a check, so they are only a guide, and aren't given as values.", "The plasma frequency is 2.43 eV at 2° from c, 0.40 at 2° from the normal to the bc plane and 0.06 along b, with a root mean square of 1.43. The root-mean-square velocity is 7.86 × 10⁵ m/s. On their own k-mesh, these sums have 0.014 states per eV and atom at the Fermi level.", "The resistivity times λ is 79.1 × 10⁻¹⁶ Ω m² at 2° from c, 1200 at 2° from the normal to the bc plane and 53000 along b, with a harmonic mean of 223. A product of over 999 isn't given as a value, since it is only rough, and the k-mesh's noise can make it far too low.", "With under 0.02 states per eV and atom at the Fermi level the sums are unsure, since the k-meshes may miss or misjudge such small pockets of carriers. The valence and conduction bands overlap by next to nothing, if at all, so the number of carriers depends strongly on the temperature.", "These figures aren't settled: between the two densest k-meshes that were used, the lowest, the middle and the highest plasma frequency differ by 0.00, 0.00 and 0.49 eV, and their root mean square by 19%.", "A plasma frequency under 0.2 eV may be mostly the k-mesh's noise.", "These figures fail our check of the slopes at some points, where the interpolated ones are about 41% too shallow.", "The remaining notes are on the crystal's structure and ground state.", "The ground state's bands, in r²SCAN+rVV10, touch or overlap only slightly, and that functional can close a real gap."]}, "run_times": {"this_property": ["r²SCAN+rVV10 single point with band energies, 16 runs (20 atoms, 189 k-points): from 8 s (bands at 110 k-points) to 2.7 min (bands at 3,215 k-points) on 16 vCPUs, summing to 10 min.", "BoltzTraP2, band interpolation and Boltzmann transport, 4 runs (20 atoms, 2 bands): from 1 s (110 irreducible k-points) to 18 s (2,152 irreducible k-points) on 4 vCPUs (AMD EPYC), summing to 24 s.", "BoltzTraP2, band interpolation and Boltzmann transport, 2 runs (20 atoms, 2 bands): 87 s (5,679 irreducible k-points) and 14 min (16,071 irreducible k-points) on 32 vCPUs.", "Together these used 11 vCPU-hours."]}}